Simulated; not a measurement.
{"formula": "TaMo3", "space_group": "Immm", "property": "optical response and colour of a metal", "method": {"name": "r²SCAN", "program": "dft", "known_error": "In our tests on 21 metals, its reflectance near 633 nm missed the measured one by 4 percentage points in the median, but by 19 to 28 in copper, TiN and AuAl₂, and in an earlier test by 38 in VN."}, "notes": ["The spectrum is that of independent particles, without local fields or spin–orbit coupling. The free electrons' damping isn't calculated, but taken as 0.1 eV. The transitions between bands are smeared by 0.1 eV, and their lifetimes, which would smooth peaks and dips, are left out.", "A reflectance is a flat surface's at normal incidence, and the colour is that of its mirror reflection in daylight. They and ε are means over polarisations. The film is free-standing and has that mean ε, and the sunlight is AM1.5G. The sphere is far smaller than the wavelength, and a value for a range is a mean over photon energy.", "The lowest plasmon is taken as the first energy at which ε₁ rises through zero with an ε₂ under 2, or under 5 if that zero is sharp. The strongest peak of energy loss can lie far higher. Over 8 eV ε₁ often grazes zero, so the plasmon can be many eV wide, and another zero could have counted. Its energy hasn't been tested against measurement."], "structure": {"cell": {"a": 3.184, "b": 4.501, "c": 9.013}, "sites": [["Ta", "2a", 0, 0, 0], ["Mo", "2c", 0.5, 0.5, 0], ["Mo", "4j", 0.5, 0, 0.2538]], "relaxed_in": "r²SCAN", "starting_structure": "a calculated one, made by putting other elements into a structure from the Materials Project or the Crystallography Open Database and relaxing it with the learned potential PET-OMat"}, "values": {"unscreened_plasma_energy_of_free_electrons_eV": 7.18, "least_unscreened_plasma_energy_over_polarisations_eV": 6.76, "polarisation_of_plasmon_and_onset": "none, as they are those of the mean ε", "lowest_plasmon_eV": 11.0, "interband_onset_eV": null, "reflectance_percent": {"450 nm": 59, "550 nm": 58, "633 nm": 58, "650 nm": 59}, "permittivity_at_633_nm": {"ε1": 0.62, "ε2": 28}, "interband_ε2": {"0.5 eV": 44, "0.75 eV": 29, "1 eV": 34, "1.25 eV": 35, "1.5 eV": 32, "2 eV": 27, "3 eV": 24, "5 eV": 21}, "colour_CIELAB": {"L*": 81, "a*": 1, "b*": 0, "C*": 1}, "sunlight_absorbed_by_an_opaque_piece_percent": 34, "daylight_through_a_10_nm_film_percent": 15, "width_of_hyperbolic_range_eV": 0.0, "absorption_of_a_small_sphere_in_water_um2_per_um3": {"400 to 700 nm": 9.8, "700 to 1350 nm": 4.0}, "mean_interband_ε2_from_800_to_2500_nm": 34}, "ground_state": {"method": "r²SCAN", "program": "dft", "energy_above_hull_meV_per_atom": 10, "magnetic_order": "none"}, "notes_on_the_results": {"notes": ["The free electrons' plasma energy is 7.18 eV (7.3 along a, 7.5 along b and 6.8 along c). The mean ε₁ first rises through zero at 1.91 eV, but with an ε₂ of 27 that is too damped to count as a plasmon. The lowest zero that is sharp, or has little loss, is the plasmon at 11.00 eV.", "The mean ε₂ of the transitions between bands is already over 1 at 0.3 eV, the lowest energy that is looked at, so no onset is given. A clear window, in which it stays under 1 just above the plasmon, is looked for only where the plasmon lies under 5 eV.", "At 633 nm, by axis, ε is 1.7 + 30i along a, −1.7 + 25i along b and 1.9 + 28i along c.", "The absorption of a small sphere of it in water has no strong, clear peak between 0.5 and 5 eV, but rises to 25 μm² per μm³ by 5 eV. The sphere's plasmon needs ε₁ near −3.5 and a small ε₂.", "From 2.25 eV to 2.72 eV, ε₁ is negative for one polarisation and positive for another, and that is the widest of several such stretches. But to count as hyperbolic it has to be larger in size than ε₂ in both, and no such range is 0.05 eV wide. Within that stretch it comes nearest at 2.40 eV, where ε is −2.8 + 29i along a, 3.1 + 24i along b and 2.1 + 27i along c.", "The remaining notes are on the crystal's structure and ground state.", "Another structure of this formula, one from Alexandria in space group Imma, lies 8 meV per atom below the crystal."]}, "run_times": {"this_property": ["r²SCAN single point with independent-particle optics (4 atoms, 960 k-points, 41 empty bands, k·p interpolation between the k-points): 10 min on 4 vCPUs (AMD EPYC)."]}}